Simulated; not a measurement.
{"formula": "CH5NaO6P2", "space_group": "P2_1/c", "property": "orbital make-up of the electronic states", "method": {"name": "r²SCAN+rVV10, with Löwdin's projections of the states", "program": "our DFT code", "known_error": "In our tests on 61 crystals, our DFT code and VASP agreed within 0.05 eV on a centre and 1 point on a share nine times in ten, but another choice of orbitals often changes a share by 10 to 60% of itself, and typically moves a centre by 0.1 eV, or by 0.3 for an early metal's d and 0.7 for a metal's p."}, "notes": ["Our DFT code projects the states on free atoms' orbitals, made orthogonal by Löwdin's method, and our own script averages over energy, so counts and shares are approximate.", "A shell's centre is the mean energy of the middle 80% of its filled states, over all its element's atoms, and its marks are the means around their 10% and 90% points. Its count includes its share of the bonds, so a formally empty shell has one too.", "What a shell has below the lowest energy that is counted, as in the 2s bands of N, O and F, is left out, so its count can be short.", "Energies are from the valence-band top, and states are counted down to −12 eV. A shell may have gaps between its marks, so its centre is a mean and needn't be a level. Weight in a distant band can pull a mark far out, and the centre too.", "The shares of the highest filled and the lowest empty state are means over any states that are degenerate with them. Those within 0.3 eV can differ, since a flatter band nearby can outweigh that state.", "The remaining notes are on the crystal's structure and ground state.", "The gap in r²SCAN+rVV10 is typically 20 to 30% too narrow, by our tests."], "caution": "Some of these results are doubtful; see the notes after them.", "values": {"filled_shells": {"H 1s": {"electrons_per_atom": 0.5, "centre_eV": -5.63, "lower_mark_eV": -8.6, "upper_mark_eV": -2.5}, "C 2p": {"electrons_per_atom": 3.6, "centre_eV": -3.68, "lower_mark_eV": -6.4, "upper_mark_eV": -0.6}, "P 3p": {"electrons_per_atom": 1.2, "centre_eV": -4.85, "lower_mark_eV": -7.5, "upper_mark_eV": -2.4}, "O 2p": {"electrons_per_atom": 5.0, "centre_eV": -2.55, "lower_mark_eV": -6.9, "upper_mark_eV": -0.4}}, "shares_within_0.3_eV_of_the_valence_band_top_percent": {"O 2p": 92, "C 2p": 5, "P 3p": 1, "the rest": 2}, "shares_within_0.3_eV_of_the_conduction_band_bottom_percent": {"H 1s": 19, "O 2p": 2, "P 3p": 2, "C 2p": 1, "the rest": 76}, "shares_of_the_highest_filled_state_percent": {"O 2p": 97, "P 3p": 1, "C 2p": 1, "the rest": 1}, "shares_of_the_lowest_empty_state_percent": {"H 1s": 18, "P 3p": 1, "O 2p": 1, "the rest": 79}}, "structure": {"cell": {"a": 7.931, "b": 8.024, "c": 11.272, "beta": 123.01}, "sites": [["Na", "2a", 0, 0, 0], ["Na", "2d", 0.5, 0, 0.5], ["H", "4e", 0.0805, 0.2034, 0.352], ["H", "4e", 0.1754, 0.023, 0.5948], ["H", "4e", 0.2768, 0.7364, 0.5036], ["H", "4e", 0.2807, -0.0295, 0.7742], ["H", "4e", 0.3882, 0.544, 0.739], ["C", "4e", 0.213, 0.0721, 0.697], ["P", "4e", 0.0205, 0.6238, 0.8225], ["P", "4e", 0.4035, 0.2298, 0.7453], ["O", "4e", 0.0233, 0.1784, 0.825], ["O", "4e", 0.1154, 0.7277, 0.4279], ["O", "4e", 0.1556, 0.0262, 0.3748], ["O", "4e", 0.308, 0.1155, 0.1583], ["O", "4e", 0.4556, 0.6495, 0.7979], ["O", "4e", 0.478, 0.7442, 0.0957]], "relaxed_in": "r²SCAN+rVV10", "starting_structure": "a measured one from the Crystallography Open Database"}, "ground_state": {"method": "r²SCAN+rVV10", "program": "our DFT code", "energy_above_hull_meV_per_atom": 30, "magnetic_order": "none"}, "notes_on_the_results": {"notes": ["The rest of the states lies in shells that aren't named, such as most elements' outer s, or in no orbital, as between the atoms. At the conduction-band bottom it is so large that the named shells are a poor description. Most metals' empty p shells aren't projected on, so their neighbours' counts and shares take in part of that weight."]}, "run_times": {"this_property": ["Our DFT code, r²SCAN+rVV10 single point with density of states (60 atoms, 36 k-points, 294-point k-mesh for the density of states): 82 s on 16 vCPUs (AMD EPYC)."]}}